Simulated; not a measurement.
{"formula": "YbHg3", "space_group": "P6_3/mmc", "property": "shifts of the vibrations at Γ with pressure", "method": {"name": "harmonic modes at Γ, from force constants by perturbation theory in r²SCAN, in cells with 2% less and more volume, with the shape and atoms relaxed", "program": "The DFT code, with our own scripts for the modes and their slopes", "known_error": "In our only test on a metal, Sb, the slope was nearly twice the measured one, while in 14 insulators without moments, half of 62 measured slopes, all under 10 cm⁻¹ per GPa, were met within 0.4."}, "notes": ["A Grüneisen parameter is −d ln ν/d ln V, and a slope is that times the frequency over the bulk modulus, both at zero pressure and 0 K.", "Under 50 cm⁻¹ neither a Grüneisen parameter nor a slope counts as a value, since a small error in the forces can change them much.", "In our tests, two codes' Grüneisen parameters differed by up to 0.15 for lines above 170 cm⁻¹, and mostly by up to 0.4 for those from 90 to 150, and none under 90 was compared. For a line near 90 cm⁻¹ that pressure softens fast, they were −5.9 and −4.4.", "In our tests on 20 non-magnetic metals in r²SCAN, 1.5 times the k-points along each axis changed the highest line's Grüneisen parameter by 3% or less in 18, and by 10 and 14% in the other two.", "The k-points can move a metal's low modes far: in our tests a denser mesh raised one by half in one metal, and made a large imaginary one real in another.", "The values leave out spin–orbit coupling.", "The remaining notes are on the crystal's structure and ground state.", "r²SCAN binds trivalent Yb too weakly, by about 0.6 eV for each Yb atom beyond its usual error, and divalent YbCl₂ by 0.4, in our tests against measurement. It also puts Yb's filled 4f levels too high, which narrows the gap of a compound of divalent Yb or closes it."], "caution": "Some of these results are doubtful; see the notes after them.", "structure": {"cell": {"a": 6.622, "c": 5.043}, "sites": [["Yb", "2c", "1/3", "2/3", 0.25], ["Hg", "6h", 0.8358, 0.6716, 0.25]], "relaxed_in": "r²SCAN", "starting_structure": "a calculated one from the Materials Project"}, "values": {"highest_mode_slope_cm-1_per_GPa": 4.7, "highest_mode_gruneisen_parameter": 2.3, "least_gruneisen_parameter_of_modes_from_50_cm-1": 2.2, "modes": [{"frequency_cm-1": 19, "symmetry": "E2g", "allowed_in": "Raman", "gruneisen_parameter": null, "slope_cm-1_per_GPa": null, "kinetic_energy_and_motion": "Hg 64%, Yb 36%"}, {"frequency_cm-1": 33, "symmetry": "A2g", "allowed_in": "neither Raman nor infrared", "gruneisen_parameter": null, "slope_cm-1_per_GPa": null, "kinetic_energy_and_motion": "Hg 100%"}, {"frequency_cm-1": 43, "symmetry": "E2g", "allowed_in": "Raman", "gruneisen_parameter": null, "slope_cm-1_per_GPa": null, "kinetic_energy_and_motion": "Hg 86%"}, {"frequency_cm-1": 53, "symmetry": "E1g", "allowed_in": "Raman", "gruneisen_parameter": 2.3, "slope_cm-1_per_GPa": 2.4, "kinetic_energy_and_motion": "Hg 100%"}, {"frequency_cm-1": 53, "symmetry": "B1g", "allowed_in": "neither Raman nor infrared", "gruneisen_parameter": 2.7, "slope_cm-1_per_GPa": 2.9, "kinetic_energy_and_motion": "Yb 61%, Hg 39%"}, {"frequency_cm-1": 55, "symmetry": "B1u", "allowed_in": "neither Raman nor infrared", "gruneisen_parameter": 2.7, "slope_cm-1_per_GPa": 3.0, "kinetic_energy_and_motion": "Hg 100%"}, {"frequency_cm-1": 61, "symmetry": "E1u", "allowed_in": "infrared", "gruneisen_parameter": 2.2, "slope_cm-1_per_GPa": 2.6, "kinetic_energy_and_motion": "Hg 88%"}, {"frequency_cm-1": 66, "symmetry": "B2u", "allowed_in": "neither Raman nor infrared", "gruneisen_parameter": 2.5, "slope_cm-1_per_GPa": 3.3, "kinetic_energy_and_motion": "Hg 100%"}, {"frequency_cm-1": 75, "symmetry": "E2u", "allowed_in": "neither Raman nor infrared", "gruneisen_parameter": 2.2, "slope_cm-1_per_GPa": 3.3, "kinetic_energy_and_motion": "Hg 100%"}, {"frequency_cm-1": 77, "symmetry": "E1u", "allowed_in": "infrared", "gruneisen_parameter": 2.9, "slope_cm-1_per_GPa": 4.4, "kinetic_energy_and_motion": "Yb 66%, Hg 34%"}, {"frequency_cm-1": 80, "symmetry": "A1g", "allowed_in": "Raman", "gruneisen_parameter": 2.4, "slope_cm-1_per_GPa": 3.8, "kinetic_energy_and_motion": "Hg 100%"}, {"frequency_cm-1": 88, "symmetry": "E2g", "allowed_in": "Raman", "gruneisen_parameter": 2.7, "slope_cm-1_per_GPa": 4.7, "kinetic_energy_and_motion": "Hg 51%, Yb 49%"}, {"frequency_cm-1": 88, "symmetry": "A2u", "allowed_in": "infrared", "gruneisen_parameter": 2.4, "slope_cm-1_per_GPa": 4.2, "kinetic_energy_and_motion": "Yb 78%, Hg 22%"}, {"frequency_cm-1": 104, "symmetry": "B1g", "allowed_in": "neither Raman nor infrared", "gruneisen_parameter": 2.3, "slope_cm-1_per_GPa": 4.7, "kinetic_energy_and_motion": "Hg 61%, Yb 39%"}], "bulk_modulus_GPa": 51, "percent_change_of_axes_for_1_percent_of_volume": {"a": 0.37, "c": 0.27}}, "ground_state": {"method": "r²SCAN", "program": "dft", "energy_above_hull_meV_per_atom": 0, "magnetic_order": "none"}, "notes_on_the_results": {"notes": ["If it's really a metal, free electrons largely hide the infrared lines.", "The lowest frequency is too near zero to tell whether the crystal would distort, since for such a vibration a real one under 20 cm⁻¹ can't be told from an imaginary one.", "A separate calculation of its harmonic spectrum, by frozen waves, found no imaginary mode at its own wavevectors.", "The remaining notes are on the crystal's structure and ground state.", "Spin–orbit coupling takes the ground state's density of states at the Fermi level from 0.54 to 0.83 per eV per atom. So large a change may come from a sharp peak, and is then unreliable."]}, "run_times": {"this_property": ["r²SCAN relaxation in a fixed cell, 5 runs (8 atoms, 640 k-points): from 6 s (1 step) to 35 s (3 steps) on 16 vCPUs, summing to 82 s.", "r²SCAN DFPT Γ-point phonons with their ground state, 3 runs (8 atoms, 640 k-points): 18 to 35 min each on 16 vCPUs (Intel Xeon), summing to 76 min.", "Together these used 21 vCPU-hours."]}}